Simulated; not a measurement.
{"formula": "LaGaO3", "space_group": "Pnma", "property": "a first look at the mean thermal expansion and, from orthorhombic up, each axis's", "method": {"name": "quasi-harmonic phonons in a learned potential, starting from the crystal as relaxed in r²SCAN", "program": "the learned potential PET-MAD", "settings": {"potential": "PET-MAD"}, "run_in": "PET-MAD", "by_quantity": ["bulk modulus: PET-MAD, Reuss's bound at 300 K, on a structure that the potential relaxed and DFT didn't", "Grüneisen parameter: PET-MAD, quasi-harmonic to first order, on a structure that the potential relaxed and DFT didn't, at 300 K", "heat capacity: PET-MAD, quasi-harmonic to first order, at constant pressure, on a structure that the potential relaxed and DFT didn't, at 300 K", "linear thermal expansion: PET-MAD, quasi-harmonic to first order, on a structure that the potential relaxed and DFT didn't, at 300 K; a mean over directions", "mean linear thermal expansion: PET-MAD, quasi-harmonic to first order, on a structure that the potential relaxed and DFT didn't; a mean over directions"], "in_general": "The potential, not DFT, relaxes the crystal, whose phonons are calculated with it pulled and pushed. Grüneisen's relation gives the expansion, at the volume of 0 K. A potential's phonons can change erratically with strain. Which axis expands most is often wrong. The potential gives the forces and stresses. Our own scripts relax the crystal and take its compliance and force constants by finite differences, phonopy interpolates those, and the scripts sum over the modes.", "caveats": ["The phonons are on a dense mesh, with the crystal pulled and pushed a little. The axes are those of its cell in Pnma, with a = 5.50, b = 7.78 and c = 5.52 Å. The values along them are very unsure: the length of our pulls alone can part two equivalent directions by 10 × 10⁻⁶/K, as it did when hcp Zr was treated as orthorhombic. It leaves out electrons, spins, defects, melting and other changes of phase, and any anharmonicity beyond the modes' shift with strain.", "This first-order formula was chosen here over the full quasi-harmonic one because it matched measured expansions better, and this crystal may have been among those compared."]}, "values": {"mean_linear_thermal_expansion_at_300_K_by_a_learned_potential_in_10⁻⁶/K": 8.0, "mean_linear_thermal_expansion_from_300_to_1000_K_by_a_learned_potential_in_10⁻⁶/K": 9.3, "mean_Grüneisen_parameter_at_300_K_by_a_learned_potential": 1.37, "thermal_pressure_coefficient_at_300_K_by_a_learned_potential_in_MPa/K": 3.94, "Reuss_bulk_modulus_at_300_K_by_a_learned_potential_in_GPa": "163.2 (and 168.1 at 0 K without vibrations)", "heat_capacity_at_constant_pressure_at_300_K_by_a_learned_potential_in_J/(K·mol_of_atoms)": 20.7, "thermal_expansion_along_a_at_300_K_by_a_learned_potential_in_10⁻⁶/K": 4.7, "thermal_expansion_along_b_at_300_K_by_a_learned_potential_in_10⁻⁶/K": 6.6, "thermal_expansion_along_c_at_300_K_by_a_learned_potential_in_10⁻⁶/K": 12.6}, "structure": {"cell": {"a": 5.501, "b": 7.782, "c": 5.522}, "sites": [["La", "4c", 0.0203, 0.25, 0.4947], ["Ga", "4a", 0, 0, 0], ["O", "4c", -0.0086, 0.25, 0.9307], ["O", "8d", 0.2261, 0.5371, 0.7267]], "relaxed_in": "r²SCAN", "starting_structure": "a measured one from the Crystallography Open Database"}, "notes_on_the_results": {"notes": ["Thermal expansion, quasi-harmonic to first order, in the learned potential PET-MAD, which learned r²SCAN. The potential itself relaxed the crystal, to 11.80 Å³ per atom, and every value here is for that structure, which DFT didn't relax. The phonons are on a dense mesh, with the crystal pulled and pushed a little. The axes are those of its cell in Pnma, with a = 5.50, b = 7.78 and c = 5.52 Å. The values along them are very unsure: the length of our pulls alone can part two equivalent directions by 10 × 10⁻⁶/K, as it did when hcp Zr was treated as orthorhombic. It leaves out electrons, spins, defects, melting and other changes of phase, and any anharmonicity beyond the modes' shift with strain.", "At 300 K the mean linear coefficient is 8.0 × 10⁻⁶/K: 4.7 along a, 6.6 along b and 12.6 along c. The mean coefficient is 3.4 at 100 K, 6.4 at 200 K, 8.7 at 400 K, 9.2 at 500 K, 9.6 at 700 K, 9.8 at 1000 K and 9.9 at 1300 K, and averages 9.3 from 300 to 1000 K. The modes and the stiffness are kept as at 0 K, so a real crystal's coefficient usually rises further when hot.", "At 300 K the coefficient is the mean Grüneisen parameter, 1.37, times the heat capacity, 2.87 J/(K cm³), over three times the bulk modulus, 165.1 GPa by Reuss's bound, all at the volume that zero-point motion gives at 0 K. The first two multiply to the thermal pressure coefficient, by which the pressure rises at fixed volume: 3.94 MPa/K.", "The lowest third of the modes, at 127 cm⁻¹ on average and with 54% of their kinetic energy on La, have a Grüneisen parameter of 1.22, and add 2.8 × 10⁻⁶/K to the mean coefficient. For the middle third (274 cm⁻¹, 61% on O) those are 1.25 and 2.5, and for the highest (495 cm⁻¹, 96% on O) 1.77 and 2.7.", "If the cell were held, the thermal pressure would grow by 3.26 along a, 3.83 along b and 5.28 along c, in MPa/K. The compliances that turn that into strain, at the volume of 0 K, are S₁₁ = 4.59, S₂₂ = 5.46, S₃₃ = 4.58, S₁₂ = −1.09, S₁₃ = −1.15 and S₂₃ = −2.05 per TPa.", "Zero-point motion changes the static crystal's volume by +0.71%, and warming to 300 K by a further +0.41%. That takes the bulk modulus from the static crystal's 168.1 GPa to 163.2. The heat capacity at 300 K is 20.5 J/(K·mol of atoms) at constant volume, and 20.7 at constant pressure."]}, "run_times": {"this_calculation": ["The learned potential PET-MAD, relaxation (20 atoms): 13 s on 4 vCPUs (Intel Xeon).", "The learned potential PET-MAD, relaxation, and quasi-harmonic phonons in supercells (20-atom unit cell): 5.7 min on 4 vCPUs (Intel Xeon).", "Together these used 24 vCPU-minutes."]}}